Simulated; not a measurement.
{"formula": "MoSe2", "space_group": "P6_3/mmc", "property": "the band gap in LAK, TASK, mTASK or HLE17, semilocal stand-ins for a hybrid", "method": {"name": "a meta-GGA made for gaps, starting from the crystal as relaxed in r²SCAN+rVV10", "program": "VASP 6.6.1", "settings": {"functional": "mTASK"}, "run_in": "mTASK", "in_general": "Each meta-GGA is self-consistent on the ground state's structure and magnetic order, without spin–orbit coupling. In our tests against measured gaps, mean errors for s–p semiconductors and wide-gap insulators were: TASK +0.1 and −0.5 eV, mTASK +0.4 and +0.5, LAK −0.2 and −2.4, HLE17 −0.3 and −1.7, and r²SCAN −0.6 and −2.5. All were low for oxides with empty d shells, and TASK averaged −0.7 in oxides and fluorides. VASP gives the levels, and our own scripts find the band edges. Any check in GPAW calls Libxc through a wrapper of our own for LAK and HLE17, and makes some of its PAW files afresh."}, "structure": {"cell": {"a": 3.305, "c": 13.092}, "sites": [["Mo", "2c", "1/3", "2/3", 0.25], ["Se", "4f", "1/3", "2/3", 0.6234]], "relaxed_in": "r²SCAN+rVV10", "starting_structure": "a calculated one from the Materials Project"}, "values": {"band_gap_in_mTASK_in_eV": 1.3, "excess_of_the_least_direct_gap_over_the_band_gap_in_mTASK_in_eV": 0.28}, "notes_on_the_results": {"notes": ["Band gap in mTASK, by VASP, on the structure that r²SCAN+rVV10 gave: 1.30 eV, indirect, from Γ to K. The least direct gap is 1.58 eV, at K.", "Band gap in r²SCAN+rVV10 itself, by our DFT code in the ground state: 0.98 eV, indirect, from Γ to a point near k = (0.18, 0.18, 0). Here k is in the reciprocal axes of the conventional cell."]}, "run_times": {"this_calculation": ["VASP, mTASK ground state and band-edge search (6 atoms, 243 k-points): 81 s on 16 vCPUs (AMD EPYC)."]}}